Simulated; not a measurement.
{"formula": "Gd3NpO4Br4", "space_group": "Amm2", "property": "Bader charges", "method": {"name": "r²SCAN+rVV10, with Bader's analysis of the density", "program": "our DFT code", "known_error": "In our tests on over 100 crystals, our DFT code's and VASP's mean charges of an element differed by 0.01 e in the median, and by about 0.3 e at most, in perchlorates, where our DFT code's match a calculation with all the electrons."}, "notes": ["A Bader charge is not an oxidation state: in a salt it's usually smaller, and in an alloy it also counts how the atoms share the space.", "Our own script averages the atoms' charges, and gives any maximum of the density on a bond between two like atoms of a non-metal or metalloid to those atoms.", "The values leave out spin–orbit coupling.", "The remaining notes are on the crystal's structure and ground state.", "A partly filled 5f shell has several states in r²SCAN, and a calculation can end in one that is up to 0.1 eV per atom above the lowest, with another gap and another ranking of the magnetic orders.", "The ground state's moments on neptunium are the spins alone, without the orbital moments that spin–orbit coupling brings. The real moments on neptunium, and their order, may be quite different, or they may vanish.", "r²SCAN puts the filled 5f levels of neptunium too high and the empty ones too low, so the real gap may be much wider than r²SCAN's, as it was by 1.5 to 2 eV in our tests of three dioxides.", "With spin–orbit coupling a gap in r²SCAN+rVV10 is usually too narrow, so it needn't be nearer the real one than the gap without.", "r²SCAN+rVV10 can choose the wrong magnetic order, or give one to a crystal that really has none."], "caution": "The crystal's structure or ground state is in some doubt; see the notes after the results.", "structure": {"cell": {"a": 3.911, "b": 7.833, "c": 15.884}, "sites": [["Gd", "2a", 0, 0, 0], ["Gd", "4e", 0.5, 0.2508, 0.144], ["Np", "2a", 0, 0, 0.4908], ["O", "2b", 0.5, 0, 0.0729], ["O", "2b", 0.5, 0, 0.5708], ["O", "4d", 0, 0.2507, 0.5718], ["Br", "2a", 0, 0, 0.2455], ["Br", "2a", 0, 0, 0.7418], ["Br", "4e", 0.5, 0.2407, 0.8983]], "relaxed_in": "r²SCAN+rVV10", "starting_structure": "a calculated one, made by putting other elements into a structure from the Materials Project or the Crystallography Open Database and relaxing it with the learned potential PET-OMat"}, "values": {"mean_charges_e": {"Gd": 2.1, "Np": 2.08, "O": -1.35, "Br": -0.75}, "mean_basin_volumes_Å3": {"Gd": 15.6, "Np": 19.4, "O": 12.0, "Br": 32.2}}, "ground_state": {"method": "r²SCAN+rVV10", "program": "our DFT code", "energy_above_hull_meV_per_atom": 0, "magnetic_order": "antiferromagnetic"}, "notes_on_the_results": {"notes": ["The remaining notes are on the crystal's structure and ground state.", "In its magnetic order, a distortion shifts atoms by up to 0.04 Å, which is averaged out in the structure that is given."]}, "run_times": {"this_property": ["Our DFT code, r²SCAN+rVV10 single point with Bader charges (24 atoms, 96 k-points, spin-polarised): 5.5 min on 16 vCPUs (Intel Xeon)."]}}